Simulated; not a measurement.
{"formula": "Ta6C5", "space_group": "C2/m", "property": "relaxed structure and formation energy", "method": {"name": "r²SCAN", "program": "dft", "known_error": "On alloys and other crystals with few anions or none in our tests, it missed measured formation enthalpies by 0.05 eV per atom and volumes by 1.5% on average. Its competing phases and elements may have used one too. Put on one zero, their energies agreed within 0.13 meV per atom in nine of ten, but about one magnetic run in fifty ended in another state."}, "notes": ["A learned potential took the relaxation's first steps, and DFT finished it. No distortion of lower symmetry was looked for, except any that an order of spins or orbitals brings, so the crystal may be unstable against one.", "The values with spin–orbit coupling rest on a further run, with no atom moved. All the others leave it out.", "The hull is built from a list of measured and predicted phases of these elements, in the same method. Most of those were relaxed by a learned potential and then loosely by DFT, which in a few left the potential's cell as it was.", "In our tests the cohesive energies of 22 transition metals missed by 0.4 eV per atom on average, and a compound carries its elements' errors in proportion.", "The states at the Fermi level are averaged over about 0.1 eV.", "A label such as Ta1 counts that element's sites, in the structure's order.", "The formation energy is relative to bcc Ta and graphite."], "structure": {"cell": {"a": 5.447, "b": 9.44, "c": 5.439, "beta": 109.72}, "sites": [["Ta", "4i", 0.2392, 0, 0.7607], ["Ta", "8j", 0.2439, 0.174, 0.2481], ["C", "2a", 0, 0, 0], ["C", "4g", 0, 0.3328, 0], ["C", "4h", 0, 0.1642, 0.5]], "relaxed_in": "r²SCAN", "before_relaxation": {"source": "a calculated one, made by putting other elements into a structure from the Materials Project or the Crystallography Open Database and relaxing it with the learned potential PET-OMat", "space_group": "C2/m", "cell": {"a": 5.477, "b": 9.467, "c": 5.465, "beta": 109.74}, "sites": [["Ta", "4i", 0.2393, 0, 0.7637], ["Ta", "8j", 0.2412, 0.1741, 0.2481], ["C", "2a", 0, 0, 0], ["C", "4g", 0, 0.3321, 0], ["C", "4h", 0, 0.1653, 0.5]]}}, "values": {"formation_energy_eV_per_atom": -0.716, "energy_above_hull_meV_per_atom": 0, "cohesive_energy_eV_per_atom": 8.52, "band_gap_eV": 0.0, "states_at_fermi_level_per_eV_per_atom": 0.3, "unenhanced_sommerfeld_coefficient_mJ_per_K2_per_mol_of_atoms": 0.71, "density_g_per_cm3": 14.45, "volume_Å3_per_atom": 11.97, "magnetic_order": "none", "formation_energy_with_spin_orbit_eV_per_atom": -0.712, "band_gap_with_spin_orbit_eV": 0.0, "states_at_fermi_level_with_spin_orbit_per_eV_per_atom": 0.3, "dimensions_of_bonding": 3, "is_polar": false, "nearest_neighbours_Å": {"Ta–C": 2.13}, "neighbours": {"Ta1": "5 C (1 at 2.13, 2 at 2.21 and 2 at 2.23 Å) and 12 Ta at 3.08 to 3.27 Å", "Ta2": "5 C (1 at 2.15, 2 at 2.21 and 2 at 2.25 Å) and 12 Ta at 3.07 to 3.28 Å", "C1": "6 Ta (2 at 2.13 and 4 at 2.25 Å)", "C2": "6 Ta (2 at 2.15, 2 at 2.23 and 2 at 2.25 Å)", "C3": "6 Ta at 2.21 Å"}, "lowest_mixture_of_other_formulas": [{"formula": "Ta4C3", "space_group": "R-3m", "share_of_atoms": 0.636, "formation_energy_eV_per_atom": -0.715, "structure_is_from": "our own calculations"}, {"formula": "TaC", "space_group": "Fm-3m", "share_of_atoms": 0.364, "formation_energy_eV_per_atom": -0.688, "structure_is_from": "the Materials Project"}], "energy_above_that_mixture_meV_per_atom": -11}, "notes_on_the_results": {"notes": ["Another structure of this formula, one built by analogy with a form of V₆C₅, in space group P3_112, lies 2 meV per atom below the crystal, which counts as a tie, and has nearly the same volume.", "The relaxed crystal is itself among the listed phases, one built by analogy with a form of Nb₆C₅.", "No lower state came from starting with parallel spins."]}, "run_times": {"relaxation_and_ground_state": ["The learned potential PET-MAD, first guess at the structure, which DFT may not use (11 atoms): 10 s on 4 vCPUs (Intel Xeon).", "r²SCAN single point, 5 runs (11 atoms): from 11 s (84 k-points, spin-polarised) to 38 s (294 k-points, spin-polarised, light settings) on 4 vCPUs (Intel Xeon), summing to 94 s.", "r²SCAN relaxation (11 atoms, 288 k-points, 6 steps): 15 s on 16 vCPUs (AMD EPYC).", "r²SCAN single point with band energies (11 atoms, 7×7×7 k-mesh, bands at 476 k-points): 3 s on one H100 GPU.", "r²SCAN single point with density of states (11 atoms, 135 k-points, 1,080-point k-mesh for the density of states): 6 s on 16 vCPUs (AMD EPYC).", "r²SCAN+SOC single point with density of states (11 atoms, 135 k-points, 1,080-point k-mesh for the density of states): 19 s on 16 vCPUs (AMD EPYC).", "Together these used 18 vCPU-minutes and 3 s of an H100."]}}